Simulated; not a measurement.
{"formula": "Rb2NaMoCl6", "space_group": "Fm-3m", "property": "band gap", "method": {"name": "HSE06, without phonons or spin–orbit coupling", "program": "dft", "known_error": "In our one test on a magnet of a 4d or 5d metal HSE06's gap was about 2 eV wider than the measured one, and in 44 magnetic insulators of 3d metals it missed by 0.7 eV on average."}, "notes": ["Whether the gap is direct is judged in the zone of the magnetic cell, which is twice as large as the crystal's primitive cell and folds its bands.", "Excitations within a partly filled d shell can absorb light far below this gap.", "An atomic sphere holds only a third to three quarters of a 4d or 5d ion's spin.", "The remaining notes are on the crystal's structure and ground state.", "r²SCAN+U+rVV10 can choose the wrong magnetic order, or give one to a crystal that really has none."], "caution": "The crystal's structure or ground state is in some doubt; see the notes after the results.", "values": {"band_gap_eV": 3.55, "gap_type": "indirect", "least_direct_gap_eV": 3.64, "sizes_of_the_largest_moments_within_atomic_spheres_μB": {"Mo": 2.09}}, "structure": {"cell": {"a": 10.241}, "sites": [["Rb", "8c", 0.25, 0.25, 0.25], ["Na", "4a", 0, 0, 0], ["Mo", "4b", 0.5, 0.5, 0.5], ["Cl", "24e", 0.26, 0, 0]], "relaxed_in": "r²SCAN+U+rVV10 (U = 2.7 eV on Mo)", "starting_structure": "a calculated one from the Materials Project"}, "ground_state": {"method": "r²SCAN+U+rVV10", "program": "dft", "energy_above_hull_meV_per_atom": 0, "band_gap_eV": 3.53, "magnetic_order": "antiferromagnetic"}, "notes_on_the_results": {"notes": ["The remaining notes are on the crystal's structure and ground state.", "The gap in r²SCAN+U+rVV10 may be too narrow, but a U on Mo or W can also open a gap in a crystal that is really a metal."]}, "run_times": {"this_property": ["HSE06 single point with band energies (20 atoms, 18 k-points, bands at 5 k-points, spin-polarised): 52 s on 16 vCPUs (AMD EPYC).", "PBEsol+U single point (20 atoms, 4 k-points, spin-polarised): 6 s on 4 vCPUs (AMD EPYC 9R45).", "HSE06 single point (20 atoms, 18 k-points, spin-polarised): 2.0 min on 16 vCPUs (AMD EPYC).", "Together these used 47 vCPU-minutes."]}}